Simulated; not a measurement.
{"series": "The residual resistivity of Ta (bcc) with Ga on sites of Ta", "what_changes": "their number", "about": "These values are gathered from the members' own records, and the series may have further members that aren't given here. A pair of members is compared in the methods that have both. The methods disagree on it if two put it in opposite orders, each by more than any stated margin, and it's otherwise too close to tell if one is within that margin. Signs are counted likewise. A percentage is null where the mean size is within the margin. Agreement between methods doesn't show that they're right.", "quantities": [{"quantity": "the residual resistivity, in µΩ·cm", "methods_and_checks": ["The Kubo–Greenwood formula on plane-wave DFT in VASP, with our own extrapolation from an added scattering rate η to none, in three random supercells of about 200 sites, with their atoms at rest after relaxations by a learned potential and then PBEsol. The cells' scatter leaves a value unsure by several per cent or more, in all the methods alike, so close members' order is unsure. We didn't calculate whether a crystal would hold so much disorder. We compared about 680 of our results with about 3 defects for each 100 sites, in PBEsol, with the dilute limit by another method and program, which they needn't match exactly. In hosts with ample carriers, about 530 defects with no spin gave a median of 0.99 times that limit, with four fifths between 0.78 and 1.22 times, and all between 0.3 and 2.5. Another 70 weak scatterers, whose limit is under 5 µΩ·cm, gave 0.8 to 2.3 times, and 34 that were run with spin 0.2 to 1.9. In semimetals and other hosts with few carriers, 46 gave 0.1 to 3.3 times. That leaves out the cases that we call unresolved and ten whose guests lay in another place, and no larger amount was compared. The functionals share these errors, so their spread is no bound on them. This method narrowly passed its lab check on crystals. r²SCAN (or PBEsol, for three with moments) was off by a factor of 1.32 on average, where our limit for passing is 1.35, against the measured residual resistivities of 21 crystals with 2 to 26% of vacancies or solutes. It gave 0.6 to 1.3 times the measured value, but 3.5 times for one nitride whose perfect crystal is unstable. It put in the right order all ten pairs that differ only in amount, and whose measured values differ by over 20%. None had interstitials or exchanged atoms, and none was of NiAl, TiN, Ru, Mo, Rh or Ir."], "members": [{"member": "3.0 for each 100 of all its sites", "r²SCAN": 16.5, "PBEsol": 16.4, "LDA": 16.4}, {"member": "12.0 for each 100 of all its sites", "r²SCAN": 65.1, "PBEsol": 61.9, "LDA": 60.3}], "agreement": {"margin": 2.0, "all methods": {"on_each_member's_sign": {"agree": 2, "disagree": 0}, "on_each_pair's_order": {"agree": 1, "disagree": 0}}, "PBEsol against r²SCAN": {"on_each_member's_sign": {"agree": 2, "disagree": 0}, "on_each_pair's_order": {"agree": 1, "disagree": 0}, "mean_difference": -1.65, "mean_absolute_difference_as_percent_of_the_mean_size": 4.0, "mean_absolute_difference_in_changes_between_members_as_percent_of_their_mean_size": 6.4}, "LDA against r²SCAN": {"on_each_member's_sign": {"agree": 2, "disagree": 0}, "on_each_pair's_order": {"agree": 1, "disagree": 0}, "mean_difference": -2.45, "mean_absolute_difference_as_percent_of_the_mean_size": 6.0, "mean_absolute_difference_in_changes_between_members_as_percent_of_their_mean_size": 9.7}}}]}